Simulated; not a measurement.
{"formula": "Na2CeCuF8", "space_group": "P-1", "property": "magnetic ground state among collinear orders", "method": {"name": "r²SCAN+U (U = 3 eV on Cu)", "program": "dft", "known_error": "It can choose the wrong order, or give one to a crystal that really has none, and on three antiferromagnets of divalent Cu in our tests, r²SCAN with a U made the strongest coupling 1.3 to 1.9 times the measured one."}, "notes": ["The moments are spins alone, and a site's is that within a sphere whose radius is about 0.4 of its atom's shortest bond.", "A label such as F2 counts that element's sites, in the structure's order.", "In our tests on five chlorides and bromides, the gap in r²SCAN with a U was up to 1.5 eV too narrow. We have tested no fluoride, whose gap may be several eV too narrow."], "caution": "Some of these results are doubtful; see the notes after them.", "values": {"magnetic_order": "ferromagnetic", "kind_of_order_is_decided_in_this_method": false, "net_moment_μB_per_formula_unit": 1.0, "magnetisation_T": 0.073, "site_moments_μB": {"Cu": 0.78, "F2": 0.04, "F3": 0.05}, "list_of_orders": [{"order": "spins opposed in none of the Cu–Cu pairs at 3.87 Å, all at 5.27 Å and none at 7.89 Å", "energy_meV_per_magnetic_atom": -0.1}, {"order": "spins opposed in all of the Cu–Cu pairs at 3.87 Å, none at 5.27 Å and none at 7.89 Å", "energy_meV_per_magnetic_atom": -0.1}, {"order": "spins opposed in all of the Cu–Cu pairs at 3.87 Å, all at 5.27 Å and none at 7.89 Å", "energy_meV_per_magnetic_atom": 0.0}, {"order": "parallel spins", "energy_meV_per_magnetic_atom": 0}]}, "structure": {"cell": {"a": 3.87, "b": 5.267, "c": 7.889, "alpha": 86.35, "beta": 89.85, "gamma": 87.77}, "sites": [["Na", "2i", 0.4921, 0.4621, 0.2845], ["Ce", "1a", 0, 0, 0], ["Cu", "1b", 0, 0, 0.5], ["F", "2i", 0.0182, 0.3283, 0.8253], ["F", "2i", 0.0249, 0.1488, 0.2706], ["F", "2i", 0.3694, 0.7671, 0.4677], ["F", "2i", 0.496, 0.7778, 0.9515]], "relaxed_in": "r²SCAN+U (U = 3 eV on Cu)", "starting_structure": "a calculated one from the Alexandria database"}, "ground_state": {"method": "r²SCAN+U", "program": "dft", "energy_above_hull_meV_per_atom": 39}, "notes_on_the_results": {"notes": ["By their coarse meshes of k-points, the list's energies can be several meV off.", "The lowest orders that were compared lie within 1 meV per magnetic atom of each other, so in this method the crystal would order only below about 10 K, if at all, unless other pairs of spins couple more strongly.", "The magnetic order is undecided, since the lowest states are too close to rank with confidence. One of them has opposed spins and no net moment, and the values are for another.", "No state is clearly lower than this one, of those found from nine collinear starts. The list's distances and energies, per Cu, are from rougher runs with fewer k-points, on the structure relaxed from parallel spins. With the full k-points, and relaxed only where that promised a gain, the best other state lies 0.1 meV per Cu lower. That is so slight that parallel spins are shown by convention. In the rougher runs, an opposed order at 0.0 meV per Cu has a gap in r²SCAN+U that is 0.07 eV wider than parallel spins'. The list leaves out further states, from 0.0 up.", "The electrons with a U may settle in several states, and this is the lowest that a search found in this cell."]}}